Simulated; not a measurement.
{"series": "Knocking atoms off bare Si(100), with buckled dimers (p(2×2)), then modified (added HBr: 6 in the cell, or 5.1 per nm²), along the normal", "what_changes": "the kicked atoms", "about": "These values are gathered from the members' own records, and the series may have further members that aren't given here. A pair of members is compared in the methods that have both. The methods disagree on it if two put it in opposite orders, each by more than any stated margin, and it's otherwise too close to tell if one is within that margin. Signs are counted likewise. A percentage is null where the mean size is within the margin. Agreement between methods doesn't show that they're right.", "quantities": [{"quantity": "the least kick that takes it off, in eV", "methods_and_checks": ["Molecular dynamics in r²SCAN in VASP, on few k-points, with each threshold found to within 3%. Where surfaces are compared, each has one site, chosen for its few bonds to the host, and beside a foreign atom if any is. It needn't be the easiest site. A group's atoms all get the same velocity, and the threshold for a recoil of just one of them could be quite different. A sample was searched again in other functionals. Three thresholds in r²SCAN were checked against electron-beam damage. A threshold's largest part is the energy to free an atom, which was checked by 24 elements' cohesive energies, without zero-point or spin–orbit terms. In r²SCAN those are a mean of 0.36 eV (6%) off, and the differences between elements 0.51 eV (25%), of which 94% have the right sign. The three thresholds meet the marks that were set beforehand, but those differences miss theirs, of 20%, so a comparison between elemental solids is rough."], "members": [{"member": "Br from atom 82, with 1 bond to Si", "r²SCAN": 4.94}, {"member": "H from atom 78, with 1 bond to Si", "r²SCAN": 3.83}, {"member": "SiHBr from atom 69, with 2 bonds to Si", "note": "A weaker kick tears the group apart, so this doesn't show how strongly its leading atom is held. Its own record lists doubts.", "r²SCAN": 10.1}, {"member": "SiH₂ from atom 66, with 2 bonds to Si", "r²SCAN": 6.02}]}, {"quantity": "the frozen removal energy, in eV", "methods_and_checks": ["In VASP, on few k-points. The energy to take the kicked atoms far away with every atom frozen, theirs and the slab's, as single points on the r²SCAN structure. The slab and the free atoms are each neutral, and each the lowest that a few starting spins led to. The other methods start from r²SCAN's electronic states, and only rVV10 has long-range dispersion. Nothing relaxes, so it's more than a desorption energy. It can't be measured."], "members": [{"member": "Br from atom 82, with 1 bond to Si", "r²SCAN": 3.69, "r²SCAN+rVV10": 3.83, "PBEsol": 3.9, "RPBE": 3.31, "HSE06": 3.62}, {"member": "H from atom 78, with 1 bond to Si", "r²SCAN": 3.58, "r²SCAN+rVV10": 3.6, "PBEsol": 3.61, "RPBE": 3.41, "HSE06": 3.57}, {"member": "SiHBr from atom 69, with 2 bonds to Si", "note": "Its own record lists doubts.", "r²SCAN": 4.27, "r²SCAN+rVV10": 4.6, "PBEsol": 4.26, "RPBE": 3.37, "HSE06": 4.19}, {"member": "SiH₂ from atom 66, with 2 bonds to Si", "r²SCAN": 5.16, "r²SCAN+rVV10": 5.39, "PBEsol": 5.13, "RPBE": 4.34, "HSE06": 5.1}], "agreement": {"margin": 0.1, "all methods": {"on_each_member's_sign": {"agree": 4, "disagree": 0}, "on_each_pair's_order": {"agree": 3, "disagree": 0, "too_close_to_tell": 3}}, "r²SCAN+rVV10 against r²SCAN": {"on_each_member's_sign": {"agree": 4, "disagree": 0}, "on_each_pair's_order": {"agree": 6, "disagree": 0}, "mean_difference": 0.18, "mean_absolute_difference_as_percent_of_the_mean_size": 4.3, "mean_absolute_difference_in_changes_between_members_as_percent_of_their_mean_size": 19.2}, "PBEsol against r²SCAN": {"on_each_member's_sign": {"agree": 4, "disagree": 0}, "on_each_pair's_order": {"agree": 6, "disagree": 0}, "mean_difference": 0.05, "mean_absolute_difference_as_percent_of_the_mean_size": 1.7, "mean_absolute_difference_in_changes_between_members_as_percent_of_their_mean_size": 14.3}, "RPBE against r²SCAN": {"on_each_member's_sign": {"agree": 4, "disagree": 0}, "on_each_pair's_order": {"agree": 3, "disagree": 0, "too_close_to_tell": 3}, "mean_difference": -0.567, "mean_absolute_difference_as_percent_of_the_mean_size": 13.6, "mean_absolute_difference_in_changes_between_members_as_percent_of_their_mean_size": 49.4}, "HSE06 against r²SCAN": {"on_each_member's_sign": {"agree": 4, "disagree": 0}, "on_each_pair's_order": {"agree": 5, "disagree": 0, "too_close_to_tell": 1}, "mean_difference": -0.055, "mean_absolute_difference_as_percent_of_the_mean_size": 1.3, "mean_absolute_difference_in_changes_between_members_as_percent_of_their_mean_size": 4.1}}}]}